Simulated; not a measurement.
{"formula": "Sc3Ni4Al2", "space_group": "C2/m", "property": "plasma frequency and Fermi velocity", "method": {"name": "r²SCAN", "program": "The DFT code and BoltzTraP2 26.3.1", "known_error": "In our tests on 28 metals, its plasma frequencies missed the measured ones by 13% in the median and were mostly too high, most of all in the magnets Fe and FeSn, at 1.7 and 2.6 times the measured."}, "notes": ["BoltzTraP2 interpolated the bands from 3128 irreducible k-points. The sums over the Fermi surface are at 300 K, without spin–orbit coupling. The plasma frequency is Drude's, unscreened. All electrons are taken to have one mean free path λ, which isn't calculated. Correlations that make electrons heavier are left out."], "values": {"plasma_frequency_eV": 3.7, "rms_fermi_velocity_1e5_m_per_s": 3.66, "resistivity_times_mean_free_path_1e-16_ohm_m2": 14.6, "lowest_plasma_frequency_eV": 2.67, "highest_plasma_frequency_eV": 4.84, "resistivity_times_mean_free_path_along_best_axis_1e-16_ohm_m2": 9.34, "resistivity_times_mean_free_path_along_worst_axis_1e-16_ohm_m2": 23.9}, "structure": {"cell": {"a": 8.755, "b": 4.043, "c": 7.916, "beta": 94.46}, "sites": [["Sc", "2a", 0, 0, 0], ["Sc", "4i", 0.3681, 0, 0.6086], ["Ni", "4i", 0.0783, 0, 0.6339], ["Ni", "4i", 0.2793, 0, 0.9089], ["Al", "4i", 0.3272, 0, 0.2121]], "relaxed_in": "r²SCAN", "starting_structure": "a calculated one from the Alexandria database"}, "ground_state": {"method": "r²SCAN", "program": "dft", "energy_above_hull_meV_per_atom": 60, "magnetic_order": "none"}, "notes_on_the_results": {"notes": ["The plasma frequency is 4.84 eV along b, 3.25 at 6° from c and 2.67 at 6° from the normal to the bc plane, with a root mean square of 3.70. On their own k-mesh, these sums have 0.61 states per eV and atom at the Fermi level.", "The resistivity times λ is 9.34 × 10⁻¹⁶ Ω m² along b, 17.4 normal to the ab plane and 23.9 along a, with a harmonic mean of 14.6."]}, "run_times": {"this_property": ["r²SCAN single point with band energies, 9 runs (9 atoms, 360 k-points): from 13 s (bands at 164 k-points) to 23 s (bands at 1,043 k-points) on 16 vCPUs (AMD EPYC), summing to 2.7 min.", "BoltzTraP2, band interpolation and Boltzmann transport, 4 runs (9 atoms, 7 bands): from 4 s (164 irreducible k-points) to 70 s (3,128 irreducible k-points) on 4 vCPUs (AMD EPYC), summing to 87 s.", "Together these used 49 vCPU-minutes."]}}